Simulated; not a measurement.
{"formula": "CaYRh2Zn", "space_group": "Imm2", "property": "lattice thermal conductivity", "of": {"temperature_K": 600}, "method": {"name": "the phonons' Boltzmann equation with three-phonon, four-phonon and isotope scattering but none by electrons, and wave-like tunnelling between branches, on forces from r²SCAN", "program": "The DFT code, phono3py 4.13 and FourPhonon 1.3, with our own scripts for the force constants", "known_error": "In our test on six metals, against the lattice's part in published calculations that have the electrons' scattering, three came within 15% and three were about 2 to 4 times too high, and four carbides and nitrides that we checked for their high values were 4 to 9 times too high."}, "notes": ["The crystal is taken as perfectly ordered, and any mixing of its elements on one kind of site, as in a solid solution, would usually lower the conductivity, and greatly if their masses differ widely.", "The conductivity is a mean over directions, for the perfect lattice as it is at 0 K, whether or not that survives to this temperature.", "The force constants were fitted to the forces in 218 randomly displaced supercells, without the long-range forces of Born charges, which need a gap.", "In r²SCAN the crystal has no gap, or one of under 0.1 eV. Heat that electrons carry, which is most of a good metal's, is left out, and so is their scattering of phonons. In our test, InAs, InSb and black phosphorus, whose calculated gaps are under 0.1 eV, came within 13% of their measured conductivities. Cu, TiC and θ-TaN came within 15% of the lattice's part in published calculations that have that scattering, but W was 4 times as high. Al was about 2 to 3.5 times as high as published even without it.", "The strongest bonds set the cubic forces' share, which says little of a loosely held atom.", "The carriers' medians are weighted by the heat that each mode carries, and that of the free path needn't be the product of the other two. These medians follow whichever modes still carry the heat, so more scattering can raise them.", "Branches are counted from the lowest at each wavevector.", "The phonons' mesh has 2,618 wavevectors, and a listed mode's share of the heat is that of all its equivalent wavevectors together. The modes nearest Γ also stand for the longer waves that the mesh misses, so their shares, and those of the lowest frequencies, depend on the mesh.", "Tunnelling between branches is in the conductivity, and is left out of the shares of the heat and of the medians. Tunnelling isn't calculated again for any figure in grains, with one isotope or without four-phonon scattering.", "The grains' walls are taken to scatter every phonon.", "The heat capacity and the diffusivity too are the vibrations' alone.", "The supercells' electrons are smeared by 0.2 eV, which weakens any anomaly that comes from the Fermi surface.", "Wavevectors q are in the reciprocal axes of the conventional cell."], "structure": {"cell": {"a": 4.079, "b": 5.812, "c": 8.358}, "sites": [["Ca", "2a", 0, 0, 0], ["Y", "2a", 0, 0, 0.4049], ["Rh", "4d", 0, 0.2648, 0.7062], ["Zn", "2b", 0, 0.5, 0.2073]], "relaxed_in": "r²SCAN", "starting_structure": "a calculated one from the Open Quantum Materials Database"}, "values": {"conductivity_W_per_m_K": 1.6, "conductivity_by_axis_W_per_m_K": {"a": 1.9, "b": 1.5, "c": 1.5}, "isotopically_pure_conductivity_W_per_m_K": 1.6, "conductivity_in_100_nm_grains_W_per_m_K": 1.4, "lattice_thermal_diffusivity_mm2_per_s": 0.79, "isochoric_heat_capacity_MJ_per_m3_K": 2.07, "heat_carriers": {"median_free_path_nm": 9.0, "median_speed_km_per_s": 2.1, "median_lifetime_ps": 3.7, "percent_of_heat_capacity_that_carries_half_the_heat": 1.6}, "frequency_below_which_heat_is_carried_cm-1": {"50%": 55, "90%": 114}, "percent_of_heat_by_frequency_cm-1": {"0 to 20": 9, "20 to 40": 23, "40 to 60": 24, "60 to 80": 19, "80 to 100": 9, "100 to 120": 8, "120 to 140": 3, "140 to 160": 1, "over 160": 4}, "percent_of_heat_by_branch": {"1": 23, "2": 27, "3": 29, "4": 4, "5": 3, "6": 2, "7 to 15": 11}, "modes_that_carry_the_most_heat": [{"branch": 3, "at": "q = (1/17, 1/11, 1/7)", "equivalent_wavevectors": 8, "frequency_cm-1": 41, "speed_km_per_s": 4.3, "lifetime_ps": 8.4, "percent_of_heat": 1.9}, {"branch": 3, "at": "q = (1/17, 1/11, 0)", "equivalent_wavevectors": 4, "frequency_cm-1": 35, "speed_km_per_s": 4.8, "lifetime_ps": 11, "percent_of_heat": 1.7}, {"branch": 3, "at": "q = (0, 1/11, 1/7)", "equivalent_wavevectors": 4, "frequency_cm-1": 32, "speed_km_per_s": 4.1, "lifetime_ps": 14, "percent_of_heat": 1.7}, {"branch": 3, "at": "q = (1/17, 0, 1/7)", "equivalent_wavevectors": 4, "frequency_cm-1": 34, "speed_km_per_s": 4.3, "lifetime_ps": 12, "percent_of_heat": 1.6}, {"branch": 3, "at": "q = (0, 1/11, 0)", "equivalent_wavevectors": 2, "frequency_cm-1": 25, "speed_km_per_s": 4.8, "lifetime_ps": 17, "percent_of_heat": 1.5}, {"branch": 3, "at": "q = (0, 0, 1/7)", "equivalent_wavevectors": 2, "frequency_cm-1": 26, "speed_km_per_s": 4.5, "lifetime_ps": 15, "percent_of_heat": 1.3}, {"branch": 3, "at": "q = (1/17, 0, 0)", "equivalent_wavevectors": 2, "frequency_cm-1": 22, "speed_km_per_s": 4.6, "lifetime_ps": 17, "percent_of_heat": 1.2}, {"branch": 1, "at": "q = (1/17, 0, 0)", "equivalent_wavevectors": 2, "frequency_cm-1": 11, "speed_km_per_s": 2.3, "lifetime_ps": 53, "percent_of_heat": 1.0}], "heat_capacity_weighted_anharmonic_linewidth_percent_of_frequency": 3.5, "cubic_forces_at_classical_thermal_displacements_percent_of_harmonic": 29, "four_phonon_percent_of_heat_carrying_phonons_scattering": 13, "tunnelling_percent_of_conductivity": 9}, "ground_state": {"method": "r²SCAN", "program": "dft", "energy_above_hull_meV_per_atom": 0, "magnetic_order": "none"}, "notes_on_the_results": {"notes": ["The conductivity would be 15% higher without four-phonon scattering, and unchanged in the relaxation-time approximation.", "Our own correction for the longest sound waves, which phono3py's mesh samples poorly, gives 8% of the conductivity.", "A separate calculation of its harmonic spectrum, by frozen waves, found no imaginary mode at its own wavevectors."]}, "run_times": {"this_property": ["Drawing of randomly displaced supercells: 1 s on 4 vCPUs (Intel Xeon).", "r²SCAN single point, 222 runs: from 18 s (20 atoms, 45 k-points) to 2.5 min (30 atoms, 80 k-points) on 16 vCPUs, summing to 2.8 h.", "phono3py and FourPhonon, phonon Boltzmann transport with three-phonon scattering and randomly sampled four-phonon processes, after a fit of force constants to given forces (5 atoms, 2,618 three-phonon q-points): 4.9 min on 16 vCPUs (AMD EPYC).", "Together these used 46 vCPU-hours."]}}